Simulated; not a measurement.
{"formula": "Na2Cu2Te3", "space_group": "C2/m", "property": "orbital make-up of the electronic states", "method": {"name": "r²SCAN+rVV10, with Löwdin's projections of the states", "program": "our DFT code", "known_error": "In our tests on 61 crystals, our DFT code and VASP agreed within 0.05 eV on a centre and 1 point on a share nine times in ten, but another choice of orbitals often changes a share by 10 to 60% of itself, and typically moves a centre by 0.1 eV, or by 0.3 for an early metal's d and 0.7 for a metal's p."}, "notes": ["Our DFT code projects the states on free atoms' orbitals, made orthogonal by Löwdin's method, and our own script averages over energy, so counts and shares are approximate.", "A shell's centre is the mean energy of the middle 80% of its filled states, over all its element's atoms, and its marks are the means around their 10% and 90% points. Its count includes its share of the bonds, so a formally empty shell has one too.", "Energies are from the Fermi level, and states are counted down to −12 eV, or −17 for Te 5s and Te 5p. A shell may have gaps between its marks, so its centre is a mean and needn't be a level. Weight in a distant band can pull a mark far out, and the centre too.", "Densities of states are of both spins, and are converged to about 5%, except beside narrow peaks and in dips. Those at the Fermi level are averaged over about 0.1 eV, so beside a steep edge they take in its tail.", "The rest of the states lies in shells that aren't named, such as most elements' outer s, or in no orbital, as between the atoms. Most metals' empty p shells aren't projected on, so their neighbours' counts and shares take in part of that weight.", "These states are calculated without spin–orbit coupling, which would split Te 5p."], "values": {"filled_shells": {"Cu 3d": {"electrons_per_atom": 9.8, "centre_eV": -2.53, "lower_mark_eV": -3.7, "upper_mark_eV": -1.2}, "Te 5s": {"electrons_per_atom": 1.8, "centre_eV": -11.22, "lower_mark_eV": -12.2, "upper_mark_eV": -7.9}, "Te 5p": {"electrons_per_atom": 4.8, "centre_eV": -2.7, "lower_mark_eV": -4.8, "upper_mark_eV": -0.6}}, "states_at_the_fermi_level_per_eV_per_atom": 0.36, "mean_states_per_eV_per_atom_in_ranges_from_the_fermi_level": {"−1.5 to 0 eV": 0.69, "−0.3 to 0 eV": 0.47, "0 to 0.3 eV": 0.29, "0 to 1.5 eV": 0.19}, "shares_at_the_fermi_level_percent": {"Te 5p": 72, "Cu 3d": 23, "Te 5s": 1, "the rest": 4}, "states_at_the_fermi_level_per_eV_per_atom_of_its_element": {"Cu 3d": 0.29, "Te 5s": 0.008, "Te 5p": 0.62}}, "structure": {"cell": {"a": 17.154, "b": 4.121, "c": 11.958, "beta": 124.55}, "sites": [["Na", "4i", 0.1094, 0, 0.4549], ["Na", "4i", 0.2305, 0, 0.8383], ["Cu", "4i", 0.0805, 0, 0.162], ["Cu", "4i", 0.4899, 0, 0.183], ["Te", "4i", 0.1047, 0, 0.9601], ["Te", "4i", 0.3284, 0, 0.6892], ["Te", "4i", 0.4384, 0, 0.3553]], "relaxed_in": "r²SCAN+rVV10", "starting_structure": "a calculated one from the Alexandria database"}, "ground_state": {"method": "r²SCAN+rVV10", "program": "our DFT code", "energy_above_hull_meV_per_atom": 30, "magnetic_order": "none"}, "notes_on_the_results": {"notes": ["Within 1.5 eV of the Fermi level the density of states, per eV and atom and averaged over about 0.1 eV, is highest (0.85) at the lower end of that range. Within 1.5 eV of the Fermi level it is lowest (0.001) at the upper end of that range."]}, "run_times": {"this_property": ["Our DFT code, r²SCAN+rVV10 single point with density of states (14 atoms, 9×9×9 k-mesh, 17×17×17 k-mesh for the density of states): 8.2 min on 16 vCPUs (Intel Xeon)."]}}